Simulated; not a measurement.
{"formula": "NiCrO4", "space_group": "Cmcm", "property": "electric field gradients and quadrupole couplings", "method": {"name": "r²SCAN+U (U = 2.4 eV on Ni and 1 eV on Cr)", "program": "our DFT code", "known_error": "In our tests on 74 crystals, none a known magnet or with a U, 83 quadrupole couplings lay typically 10% from the measured ones, but small ones can be far off, and in four salts with nearly degenerate d orbitals Fe's Mössbauer splittings were mostly 1.6 to 3 times too large."}, "notes": ["The gradients are for atoms at rest. Vzz is the tensor's principal value of largest size. A coupling is the size of eQVzz/h, for the isotope's tabulated quadrupole moment Q (Stone, IAEA, INDC(NDS)-0833, 2021). A site's number counts its element's sites in the structure's order.", "The gradient at Ni is less sure than the known error says. In our repeats of gradients over 0.3 × 10²¹ V/m² that passed our other checks, our DFT code's and VASP's sizes differed by over a quarter at 17 of 48 sites of Ni and 12 of 44 of Ir, against 4% of all others.", "The gradients are those of the magnetic state, whose order, uneven filling of the orbitals or slight distortion can give a site a gradient or an asymmetry that the structure's symmetry forbids. Where it makes a site's atoms differ, the largest is given. An NQR line leaves out the hyperfine field of that order, which would split it.", "The remaining notes are on the crystal's structure and ground state.", "In our tests on oxides of divalent Mn or Ni, the gap in r²SCAN with a U was mostly too narrow, by up to 1.8 eV.", "r²SCAN+U can choose the wrong magnetic order, or give one to a crystal that really has none."], "caution": "Some of these results are doubtful; see the notes after them.", "structure": {"cell": {"a": 5.466, "b": 8.221, "c": 6.171}, "sites": [["Ni", "4a", 0, 0, 0], ["Cr", "4c", 0, 0.3578, 0.25], ["O", "8f", 0, 0.2438, 0.0383], ["O", "8g", 0.254, 0.4746, 0.25]], "relaxed_in": "r²SCAN+U (U = 2.4 eV on Ni and 1 eV on Cr)", "starting_structure": "a measured one from the Crystallography Open Database"}, "values": {"sites": {"Ni": {"Vzz_1e21_V_per_m2": -0.46, "asymmetry": 0.89, "isotope": "61Ni", "quadrupole_coupling_size_MHz": 1.78, "highest_NQR_line_MHz": 1.0}, "Cr": {"Vzz_1e21_V_per_m2": 1.98, "asymmetry": 0.56, "isotope": "53Cr", "quadrupole_coupling_size_MHz": 7.2, "highest_NQR_line_MHz": 3.78}, "O1": {"Vzz_1e21_V_per_m2": 2.92, "asymmetry": 0.2, "Vzz_axis": "at 15° to its shortest bond (to Cr)", "isotope": "17O", "quadrupole_coupling_size_MHz": 1.81, "highest_NQR_line_MHz": 0.538}, "O2": {"Vzz_1e21_V_per_m2": 4.88, "asymmetry": 0.73, "Vzz_axis": "towards a neighbouring Cr", "isotope": "17O", "quadrupole_coupling_size_MHz": 3.02, "highest_NQR_line_MHz": 0.836}}}, "ground_state": {"method": "r²SCAN+U", "program": "our DFT code", "energy_above_hull_meV_per_atom": 0, "magnetic_order": "antiferromagnetic"}, "notes_on_the_results": {"notes": ["By Löwdin's projections, O1's p orbital along the axis of Vzz holds 1.52 electrons, and the two across it 1.59 each on average; O2's p orbital along the axis of Vzz holds 1.54 electrons, and the two across it 1.68 each on average. These counts move charge from anions to cations, so they compare only between sites with like neighbours, and to about 0.03 electron. So small an imbalance says little about the gradient.", "Where the asymmetry is near 1, Vzz's sign and axis say little."]}, "run_times": {"this_property": ["Our DFT code, r²SCAN+U single point with electric field gradients (24 atoms, 144 k-points, spin-polarised): 17 s on 16 vCPUs (AMD EPYC).", "Our DFT code, r²SCAN+U single point (24 atoms, 144 k-points, spin-polarised): 28 s on 16 vCPUs (Intel Xeon).", "Together these used 12 vCPU-minutes."]}}